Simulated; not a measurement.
{"formula": "CaMgSi2O6", "space_group": "C2/c", "property": "effective masses", "method": {"name": "r²SCAN without spin–orbit coupling or phonons, as the bare bands' conductivity masses, averaged over each edge's carriers at 300 K", "program": "The DFT code and BoltzTraP2 26.3.1", "known_error": "We have no test on bands as narrow as its holes', whose masses depend strongly on the functional, and whose real carriers often hop as small polarons, while in our tests the electrons' masses of 12 semiconductors were 8% off HSE06's."}, "notes": ["A carrier's mass is the harmonic mean over directions.", "The distance to the next band is the least at one k-point, among the states within 0.1 eV of the edge.", "The remaining notes are on the crystal's structure and ground state.", "A crystal with this formula and space group has been made, but this one began from another, predicted structure, and needn't have the same arrangement of atoms.", "The gap in r²SCAN is typically 20 to 30% too narrow, by our tests."], "caution": "The crystal's structure or ground state is in some doubt; see the notes after the results.", "values": {"electron_mass_mₑ": 0.49, "electron_masses_by_direction_mₑ": {"at 10° from the normal to the ab plane": 0.47, "along b": 0.48, "at 10° from a": 0.52}, "electron_density_of_states_mass_mₑ": 0.49, "effective_density_of_conduction_states_at_300_K_per_cm3": 8.5e+18, "conduction_bottom_at": "Γ", "distance_to_the_next_conduction_band_eV": 2.3, "hole_mass_mₑ": 6.7, "hole_masses_by_direction_mₑ": {"at 16° from c": 4.0, "at 16° from the normal to the bc plane": 9.6, "along b": 11}, "hole_density_of_states_mass_mₑ": 9.1, "effective_density_of_valence_states_at_300_K_per_cm3": 6.9e+20, "valence_top_at": "Γ", "distance_to_the_next_valence_band_eV": 0.0}, "structure": {"cell": {"a": 10.012, "b": 9.7, "c": 5.506, "beta": 110.85}, "sites": [["Ca", "4e", 0, 0.107, 0.25], ["Mg", "4e", 0, 0.7601, 0.25], ["Si", "8f", 0.1996, 0.417, 0.1986], ["O", "8f", 0.1142, 0.2751, 0.1115], ["O", "8f", 0.1272, 0.096, 0.6861], ["O", "8f", 0.1547, 0.4883, 0.4313]], "relaxed_in": "r²SCAN", "starting_structure": "a calculated one from the Open Quantum Materials Database"}, "ground_state": {"method": "r²SCAN", "program": "dft", "energy_above_hull_meV_per_atom": 80, "magnetic_order": "none"}, "notes_on_the_results": {"notes": ["The remaining notes are on the crystal's structure and ground state.", "The crystal's relaxation moved far from the starting structure.", "The crystal lies 80 meV per atom above another structure of this formula, a measured one (COD 1000007) in space group C2/c too but with its atoms arranged differently."]}, "run_times": {"this_property": ["r²SCAN single point with band energies, 5 runs (20 atoms, 36 k-points): from 9 s (bands at 72 k-points) to 16 s (bands at 320 k-points) on 16 vCPUs (AMD EPYC), summing to 65 s.", "BoltzTraP2, band interpolation and Boltzmann transport (20 atoms, 8 bands, 463 irreducible k-points): 10 s on 4 vCPUs (AMD EPYC).", "Together these used 18 vCPU-minutes."]}}